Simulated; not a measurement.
{"formula": "C3H10ClNO3", "space_group": "P2_12_12_1", "property": "electric field gradients and quadrupole couplings", "method": {"name": "r²SCAN+rVV10", "program": "dft", "known_error": "In our tests on 74 crystals, 83 quadrupole couplings of various elements lay typically 10% from the measured ones, and within 25% four times in five, though small ones can be far off."}, "notes": ["The gradients are for atoms at rest. Vzz is the tensor's principal value of largest size. A coupling is the size of eQVzz/h, for the isotope's tabulated quadrupole moment Q (Stone, IAEA, INDC(NDS)-0833, 2021). A site's number counts its element's sites in the structure's order.", "Our tests had no ²H, and no ¹⁴N in a molecule. Where water or a CH₃, NH₃ or NH₄ group turns, a measured coupling is an average, and can be far smaller.", "The remaining notes are on the crystal's structure and ground state.", "In a crystal of molecules, the gap in r²SCAN+rVV10 was typically 35 to 45% narrower than by G₀W₀ in our tests."], "caution": "Some of these results are doubtful; see the notes after them.", "structure": {"cell": {"a": 6.146, "b": 9.753, "c": 11.624}, "sites": [["C", "4a", 0.1263, 0.0215, 0.0157], ["C", "4a", 0.183, 0.0035, 0.4355], ["C", "4a", 0.1954, 0.1012, 0.1221], ["H", "4a", 0.0248, 0.4073, 0.1551], ["H", "4a", 0.0235, 0.3339, 0.5237], ["H", "4a", 0.0017, 0.0776, 0.9678], ["H", "4a", 0.028, 0.2139, 0.6952], ["H", "4a", 0.091, 0.3985, 0.3938], ["H", "4a", 0.0561, 0.1198, 0.178], ["H", "4a", 0.1518, 0.8253, 0.0874], ["H", "4a", 0.1684, 0.3494, 0.6987], ["H", "4a", 0.181, 0.9552, 0.6704], ["H", "4a", 0.2366, 0.8003, 0.5969], ["O", "4a", 0.1061, 0.8873, 0.393], ["O", "4a", 0.11, 0.1165, 0.4154], ["O", "4a", 0.1353, 0.2681, 0.6528], ["N", "4a", 0.0347, 0.8863, 0.048], ["Cl", "4a", 0.1987, 0.5616, 0.7486]], "relaxed_in": "r²SCAN+rVV10", "starting_structure": "a measured one from the Crystallography Open Database"}, "values": {"sites": {"C1": {"Vzz_1e21_V_per_m2": 3.19, "asymmetry": 0.31}, "C2": {"Vzz_1e21_V_per_m2": 3.74, "asymmetry": 0.82}, "C3": {"Vzz_1e21_V_per_m2": 1.5, "asymmetry": 0.03}, "H1": {"Vzz_1e21_V_per_m2": 2.9, "asymmetry": 0.11, "isotope": "2H", "quadrupole_coupling_size_MHz": 0.2, "highest_NQR_line_MHz": 0.156}, "H2": {"Vzz_1e21_V_per_m2": 2.41, "asymmetry": 0.03, "isotope": "2H", "quadrupole_coupling_size_MHz": 0.167, "highest_NQR_line_MHz": 0.126}, "H3": {"Vzz_1e21_V_per_m2": 2.61, "asymmetry": 0.07, "isotope": "2H", "quadrupole_coupling_size_MHz": 0.18, "highest_NQR_line_MHz": 0.138}, "H4": {"Vzz_1e21_V_per_m2": 3.61, "asymmetry": 0.12, "isotope": "2H", "quadrupole_coupling_size_MHz": 0.249, "highest_NQR_line_MHz": 0.194}, "H5": {"Vzz_1e21_V_per_m2": 2.72, "asymmetry": 0.03, "isotope": "2H", "quadrupole_coupling_size_MHz": 0.188, "highest_NQR_line_MHz": 0.143}, "H6": {"Vzz_1e21_V_per_m2": 2.77, "asymmetry": 0.03, "isotope": "2H", "quadrupole_coupling_size_MHz": 0.191, "highest_NQR_line_MHz": 0.145}, "H7": {"Vzz_1e21_V_per_m2": 2.42, "asymmetry": 0.05, "isotope": "2H", "quadrupole_coupling_size_MHz": 0.167, "highest_NQR_line_MHz": 0.127}, "H8": {"Vzz_1e21_V_per_m2": 3.65, "asymmetry": 0.11, "isotope": "2H", "quadrupole_coupling_size_MHz": 0.252, "highest_NQR_line_MHz": 0.196}, "H9": {"Vzz_1e21_V_per_m2": 2.7, "asymmetry": 0.05, "isotope": "2H", "quadrupole_coupling_size_MHz": 0.187, "highest_NQR_line_MHz": 0.142}, "H10": {"Vzz_1e21_V_per_m2": 2.84, "asymmetry": 0.03, "isotope": "2H", "quadrupole_coupling_size_MHz": 0.196, "highest_NQR_line_MHz": 0.148}, "O1": {"Vzz_1e21_V_per_m2": 12.9, "asymmetry": 0.32, "isotope": "17O", "quadrupole_coupling_size_MHz": 7.98, "highest_NQR_line_MHz": 2.35}, "O2": {"Vzz_1e21_V_per_m2": -14.9, "asymmetry": 0.0, "isotope": "17O", "quadrupole_coupling_size_MHz": 9.23, "highest_NQR_line_MHz": 2.77}, "O3": {"Vzz_1e21_V_per_m2": -13.2, "asymmetry": 0.83, "isotope": "17O", "quadrupole_coupling_size_MHz": 8.14, "highest_NQR_line_MHz": 2.21}, "N": {"Vzz_1e21_V_per_m2": 2.69, "asymmetry": 0.25, "isotope": "14N", "quadrupole_coupling_size_MHz": 1.33, "highest_NQR_line_MHz": 1.08}, "Cl": {"Vzz_1e21_V_per_m2": 1.57, "asymmetry": 0.81, "Vzz_axis": "at 28° to the line to its nearest atom, an H", "isotope": "35Cl", "quadrupole_coupling_size_MHz": 3.09, "highest_NQR_line_MHz": 1.71}}}, "ground_state": {"method": "r²SCAN+rVV10", "program": "dft", "energy_above_hull_meV_per_atom": 99, "magnetic_order": "none"}, "notes_on_the_results": {"notes": ["By Löwdin's projections, Cl's p orbital along the axis of Vzz holds 1.85 electrons, and the two across it 1.90 each on average. These counts move charge from anions to cations, so they compare only between sites with like neighbours, and to about 0.03 electron. In our tests an imbalance of under 0.2 electron followed the gradient poorly.", "Where the asymmetry is near 1, Vzz's sign and axis say little."]}, "run_times": {"this_property": ["r²SCAN+rVV10 single point with electric field gradients (72 atoms, 60 k-points): 22 s on 16 vCPUs (AMD EPYC).", "r²SCAN+rVV10 single point (72 atoms, 60 k-points): 41 s on 16 vCPUs (AMD EPYC).", "Together these used 17 vCPU-minutes."]}}